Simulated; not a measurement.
{"material": "amorphous La₅₇Hf₂₂Zr₁₆Si₅ oxynitride with 16% N", "family": "amorphous high-κ oxides", "design": {"base": "La", "second": "Si", "second_percent": 5, "third": "Hf", "third_percent": 22, "fourth": "Zr", "fourth_percent": 16, "nitrogen": 16}, "nominal_atomic_percent": {"Hf": 8.5, "La": 22.03, "N": 9.82, "O": 51.54, "Si": 1.93, "Zr": 6.18}, "method": "One cell of this glass, which learned potentials quenched from the melt and DFT then relaxed. One cell's values scatter about the glass's. Springs kept the hot anions from pairing. So fast a quench leaves more disorder than a real glass has, and the composition may really crystallise or unmix. VASP then calculated the cells in r²SCAN+rVV10 at one k-point, without spin. A cell counts as relaxed if no force is over 0.15 eV/Å. A learned potential proposes how the ions follow a strain or a field, and directions in which it slides are pinned. That can leave one cell's modulus a fifth too high. The moduli are Voigt's averages, an upper bound. Neighbours are counted within 1.32 times the cation's usual distance to its three nearest anions, and their means are over the cations. The mean bond length averages each kind of bond's median. The formation energy is from the elements' crystals and molecules, whose runs had their own cutoff and k-meshes, with no correction. The electrons' responses are plain r²SCAN's. The spectrum is of independent electrons on a finer mesh, with the empty bands raised by HSE06's shift. Tauc's line is fitted where α is 30,000 to 200,000 per cm, and no gap is given where it ends well below the cells' lowest transitions. The index is at 633 nm, from ε∞ in a finite field, with that spectrum's dispersion.", "check_against_measurements": {"summary": "Against measurements on dense films and bulk glasses of oxides and oxynitrides, this method's mean error, and its root-mean-square error in a change, were: density 1% low and 5% (45 cases); Young's modulus 18% low and 21% (29 cases); index 1% high and 3% (34 cases); dielectric constant κ 3% low and 37% (76 cases); Tauc gap 13% low and 23% (31 cases, and 1 with no value). Over amorphous materials of all sorts, they were 1% high and 2% for 50 bond lengths, and 1% high and 13% for 53 coordination numbers. No formation energy or thermal conductivity was compared.", "properties": {"density": {"bar": "met", "least_change_taken_as_resolved": "12%"}, "Young's modulus": {"bar": "missed, with an error in a change of 21% (23% among films), against a bar of 11% and 64% for predicting no change", "least_change_taken_as_resolved": "26%"}, "refractive index": {"bar": "missed, with an error in a change of 4.1% among films, against a bar of 3.5% and 19% for predicting no change", "least_change_taken_as_resolved": "7%"}, "dielectric constant κ": {"bar": "missed, with an error in a change of 37% (45% among films), against a bar of 15% and 90% for predicting no change", "least_change_taken_as_resolved": "57%"}, "Tauc gap": {"bar": "missed, with an error in a change of 23%, against a bar of 9% and 39% for predicting no change", "least_change_taken_as_resolved": "26%"}, "mean bond length": {"bar": "missed, with an error in a change of 2.7% among films, against a bar of 2% and 22% for predicting no change", "least_change_taken_as_resolved": "4%"}, "mean coordination number": {"bar": "missed, with an error in a change of 13% (15% among films), against a bar of 10% and 69% for predicting no change", "least_change_taken_as_resolved": "17%"}}}, "known_limit": "In the comparison with measurements, five of nine films with much La or Zr had a calculated κ of 1.6 to 1.8 times the measured one, though two of LaLuO₃ had a third too little. So a rise in κ that comes from adding either may not be real.", "atoms_in_the_cell": {"Hf": 9, "La": 22, "N": 10, "O": 52, "Si": 2, "Zr": 6}, "density_g_per_cm3": 6.73, "youngs_modulus_gpa": 101.769, "mean_coordination": 6.282, "mean_bond_length_angstrom": 2.342, "formation_energy_ev_per_atom": -3.333, "bulk_modulus_gpa": 90.789, "shear_modulus_gpa": 38.749, "failures": [], "structure_from_the_learned_potential": {"cubic_cell_side_angstrom": 11.552, "positions_angstrom": {"Hf": [[9.611, 5.949, 1.782], [6.738, 5.719, 0.641], [2.321, 9.361, 5.339], [6.774, 5.668, 8.916], [0.516, 9.992, 2.684], [10.991, 6.925, 4.336], [8.722, 2.915, 8.01], [0.17, 1.401, 10.236], [3.348, 1.217, 2.909]], "La": [[0.908, 5.76, 7.276], [3.666, 6.688, 10.543], [5.2, 3.443, 6.485], [7.601, 0.648, 5.5], [1.498, 10.303, 8.441], [1.188, 4.095, 0.51], [5.688, 0.421, 9.037], [7.592, 6.923, 5.38], [2.365, 3.049, 8.516], [1.481, 3.956, 4.12], [7.222, 8.894, 10.835], [0.064, 8.081, 11.284], [8.728, 9.356, 2.663], [5.21, 4.148, 3.252], [4.593, 2.989, 11.325], [3.318, 10.025, 0.151], [5.332, 8.585, 7.903], [8.657, 2.96, 0.033], [9.342, 10.981, 8.838], [8.912, 3.534, 3.927], [11.521, 1.408, 5.992], [5.281, 9.424, 3.196]], "N": [[10.412, 5.165, 0.086], [1.624, 8.962, 1.421], [0.632, 8.741, 4.374], [1.047, 10.7, 6.209], [4.252, 8.064, 1.153], [7.68, 7.228, 7.991], [5.489, 5.674, 5.192], [7.989, 4.559, 1.802], [8.565, 1.517, 2.061], [11.156, 6.482, 9.269]], "O": [[5.349, 0.915, 6.378], [3.142, 4.786, 6.588], [7.133, 4.125, 7.632], [0.779, 3.524, 6.432], [2.529, 2.77, 1.952], [10.743, 9.259, 7.71], [3.819, 10.648, 7.423], [10.604, 10.598, 1.431], [7.055, 10.263, 1.112], [3.683, 10.965, 4.725], [10.426, 11.088, 3.961], [6.809, 4.344, 10.682], [6.853, 2.845, 4.746], [6.492, 1.337, 11.228], [2.039, 8.55, 10.059], [4.928, 5.017, 1.06], [7.02, 8.096, 3.555], [3.005, 4.481, 10.352], [1.859, 6.316, 0.592], [3.476, 8.137, 4.049], [2.09, 1.861, 10.658], [7.571, 1.319, 7.98], [3.209, 5.506, 3.443], [9.474, 8.746, 10.024], [5.778, 9.9, 5.892], [11.039, 2.346, 3.722], [0.227, 3.839, 9.692], [4.966, 6.201, 8.391], [9.459, 8.492, 4.846], [0.02, 11.0, 10.178], [1.563, 0.143, 2.834], [4.579, 2.489, 8.817], [7.2, 10.197, 8.784], [0.865, 1.204, 8.273], [9.758, 1.793, 9.494], [6.182, 6.868, 10.575], [4.404, 11.297, 1.855], [2.888, 7.966, 6.691], [11.023, 2.052, 0.542], [10.494, 6.677, 6.441], [3.606, 2.516, 4.437], [8.152, 7.243, 0.976], [11.335, 5.239, 2.908], [9.216, 4.548, 9.242], [9.148, 5.885, 4.008], [4.871, 9.62, 9.955], [5.194, 2.119, 2.063], [6.875, 11.245, 3.556], [10.531, 7.767, 2.325], [1.183, 6.117, 5.051], [9.417, 2.651, 6.219], [9.636, 11.419, 6.549]], "Si": [[4.629, 11.066, 6.066], [10.63, 5.034, 9.96]], "Zr": [[10.497, 0.991, 2.262], [2.717, 7.34, 2.159], [9.726, 7.578, 8.281], [6.64, 0.638, 1.705], [3.62, 6.342, 5.323], [10.738, 9.857, 5.677]]}}, "structure_relaxed_by_dft": {"cubic_cell_side_angstrom": 11.546, "positions_angstrom": {"Hf": [[9.58, 5.958, 1.781], [6.713, 5.732, 0.624], [2.326, 9.364, 5.339], [6.745, 5.66, 8.903], [0.504, 9.963, 2.677], [10.996, 6.919, 4.318], [8.716, 2.914, 8.009], [0.186, 1.409, 10.229], [3.341, 1.206, 2.927]], "La": [[0.917, 5.804, 7.264], [3.632, 6.701, 10.532], [5.207, 3.426, 6.479], [7.614, 0.661, 5.482], [1.527, 10.303, 8.448], [1.157, 4.096, 0.538], [5.693, 0.436, 9.024], [7.61, 6.922, 5.373], [2.352, 3.082, 8.512], [1.501, 3.947, 4.155], [7.201, 8.895, 10.838], [0.052, 8.102, 11.274], [8.726, 9.368, 2.67], [5.217, 4.136, 3.238], [4.547, 2.987, 11.318], [3.307, 10.04, 0.164], [5.346, 8.588, 7.911], [8.647, 2.965, 0.028], [9.343, 10.963, 8.829], [8.94, 3.529, 3.922], [11.511, 1.417, 6.023], [5.282, 9.416, 3.189]], "N": [[10.387, 5.136, 0.095], [1.643, 8.954, 1.42], [0.635, 8.735, 4.38], [1.045, 10.693, 6.22], [4.268, 8.067, 1.155], [7.667, 7.224, 7.992], [5.506, 5.682, 5.189], [7.958, 4.57, 1.793], [8.58, 1.537, 2.065], [11.172, 6.465, 9.278]], "O": [[5.376, 0.911, 6.362], [3.145, 4.763, 6.544], [7.126, 4.117, 7.627], [0.768, 3.549, 6.471], [2.494, 2.762, 1.986], [10.728, 9.228, 7.701], [3.825, 10.667, 7.424], [10.598, 10.587, 1.414], [7.045, 10.265, 1.109], [3.678, 10.984, 4.714], [10.403, 11.051, 3.948], [6.825, 4.372, 10.664], [6.866, 2.839, 4.724], [6.489, 1.352, 11.234], [2.026, 8.533, 10.05], [4.914, 5.009, 1.05], [7.024, 8.098, 3.552], [2.987, 4.488, 10.345], [1.856, 6.316, 0.602], [3.471, 8.136, 4.052], [2.122, 1.836, 10.671], [7.567, 1.318, 7.978], [3.224, 5.497, 3.45], [9.462, 8.739, 10.022], [5.744, 9.859, 5.873], [11.057, 2.322, 3.736], [0.217, 3.797, 9.724], [4.945, 6.202, 8.36], [9.462, 8.48, 4.835], [0.026, 10.991, 10.17], [1.554, 0.12, 2.826], [4.566, 2.494, 8.812], [7.19, 10.191, 8.769], [0.897, 1.211, 8.273], [9.77, 1.785, 9.476], [6.156, 6.878, 10.55], [4.408, 11.291, 1.855], [2.863, 7.968, 6.7], [11.024, 2.042, 0.543], [10.469, 6.665, 6.428], [3.588, 2.497, 4.462], [8.15, 7.253, 0.952], [11.328, 5.224, 2.89], [9.224, 4.553, 9.214], [9.151, 5.875, 3.98], [4.845, 9.63, 9.942], [5.166, 2.104, 2.066], [6.892, 11.233, 3.554], [10.538, 7.777, 2.319], [1.191, 6.13, 5.037], [9.402, 2.641, 6.214], [9.635, 11.405, 6.55]], "Si": [[4.634, 11.063, 6.055], [10.628, 5.018, 9.966]], "Zr": [[10.515, 0.987, 2.256], [2.733, 7.328, 2.159], [9.718, 7.552, 8.296], [6.639, 0.644, 1.705], [3.635, 6.341, 5.323], [10.737, 9.845, 5.68]]}}, "run_times": ["melt and quench on the learned potential PET-MAD-S 1.6 (with VASP's single points, to correct its pressure), 6 runs (96 to 101 atoms): 6,583 to 8,372 s each on 4 vCPUs (AMD EPYC).", "r²SCAN+rVV10 relaxation in VASP, 6 runs (96 to 101 atoms): 596 to 3,180 s each on 16 vCPUs (AMD EPYC, Intel Xeon).", "r²SCAN response to a field in VASP, 4 runs (98 to 101 atoms): 2,657 to 7,545 s each on 16 vCPUs (AMD EPYC, Intel Xeon).", "r²SCAN response to a field in VASP (again, by damped steps, as the Born charges had missed their sum rule) (101 atoms): 7,464 s on 16 vCPUs (AMD EPYC).", "r²SCAN+rVV10 force constants in VASP, 4 runs (98 to 101 atoms): 1,227 to 3,517 s each on 16 vCPUs (AMD EPYC, Intel Xeon).", "r²SCAN+rVV10 elastic constants in VASP, 6 runs (96 to 101 atoms): 1,366 to 4,557 s each on 16 vCPUs (AMD EPYC, Intel Xeon).", "HSE06 levels in VASP, 4 runs (98 to 101 atoms): 406 to 693 s each on 16 vCPUs (AMD EPYC, Intel Xeon).", "r²SCAN optical spectrum in VASP, 4 runs (98 to 101 atoms): 1,488 to 2,126 s each on 16 vCPUs (AMD EPYC, Intel Xeon)."]}